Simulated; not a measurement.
{"formula": "ScSb3Te6", "space_group": "R-3m", "property": "point defect", "of": {"defect": "Te vacancy", "site": ["Te", "6c", 0, 0, 0.2133]}, "method": {"name": "r²SCAN+rVV10 supercell at one k-point, searched from several starting structures in PBEsol, corrected for its size, and set against HSE06's band edges, with the energies of the states that are stable or nearly so from a larger supercell of 120 atoms", "program": "VASP 6.6.1, with our DFT code for the band edges and the permittivity, and pydefect 0.10.1 for the correction", "known_error": "Seven anion vacancies' levels were 0.6 eV from measured ones on average; formation energies were 0.5 eV off for Schottky and Frenkel pairs, nearly all in halides, and a like calculation of neutral oxygen vacancies was 0.8 eV off; those tests had no larger supercell."}, "notes": ["An element's sites are numbered in the order in which the structure lists them.", "The remaining notes are on the crystal's structure and ground state.", "Without spin–orbit coupling, a narrow gap in r²SCAN+rVV10 of a compound of Sb, Te, Hg or Tl can be too wide as well as too narrow."], "caution": "Some of these results are doubtful; see the notes after them.", "values": {"host_band_gap_eV": 0.98, "stable_charges": [2, 0], "further_charges_may_be_stable": true, "transition_levels": [{"charges": "+2/0", "above_valence_band_eV": 0.57, "below_conduction_band_eV": 0.41}], "formation_energy_with_fermi_level_at_valence_band_top_eV": {"+2": 0.19, "0": 1.33}, "formation_energy_with_fermi_level_in_mid_gap_eV": 1.17, "growth_for_these_energies": {"favours_the_defect": "most", "chemical_potentials_from_elements_at_0_K_eV": {"Te": -0.2}, "in_equilibrium_with": ["the phases into which the crystal would decompose, in its place", "solid Sc₂Te₃ from the Materials Project", "solid Sb₈Te₉"]}, "opposite_growth": {"chemical_potentials_from_elements_at_0_K_eV": {"Te": 0.0}, "in_equilibrium_with": ["the phases into which the crystal would decompose, in its place", "elemental Te"], "adds_to_formation_energy_eV": 0.2}}, "structure": {"cell": {"a": 8.486, "c": 31.159}, "sites": [["Sc", "6c", 0, 0, 0.3897], ["Sb", "18h", 0.166, 0.834, 0.9348], ["Te", "3a", 0, 0, 0], ["Te", "6c", 0, 0, 0.2133], ["Te", "9e", 0.5, 0, 0], ["Te", "18h", 0.1575, 0.8425, 0.5524]], "relaxed_in": "r²SCAN+rVV10", "starting_structure": "an ordered model of a disordered alloy, made by putting other elements into a structure from the Materials Project or the Crystallography Open Database and relaxing it with the learned potential PET-OMat"}, "ground_state": {"method": "r²SCAN+rVV10", "program": "our DFT code", "energy_above_hull_meV_per_atom": 8, "magnetic_order": "none"}, "notes_on_the_results": {"notes": ["Charges from +2 to 0 were calculated, in a supercell of 60 atoms whose images lie 11.5 Å apart. There, at one mean-value k-point, away from Γ, VASP relaxed 21 defect structures with PBEsol, and then, with r²SCAN+rVV10, the best at each charge that the defect held. A relaxation stops, often at its first step in the second functional, once it is predicted to gain under 4 meV more in the first or 8 meV in the second, and that gain is counted. One that runs out of steps may have up to 50 meV left. The size correction (after Kumagai and Oba) uses a static permittivity of 17 to 76 by axis. Each of three sites of Te had its own search through the charges. The numbers here are for the site Te2, on which the defect costs least in r²SCAN+rVV10, to within 0.1 eV, in mid-gap. Of the four sites that Te has, only three were calculated.", "Aligned by the mean electrostatic potential, HSE06's valence-band top lies 0.12 eV below r²SCAN+rVV10's, and its conduction-band bottom 0.17 eV above r²SCAN+rVV10's, whose gap is 0.69 eV with the supercell's settings. These values leave out spin–orbit coupling, which narrows the ground state's gap by 0.08 eV. Unless it is said below, a deep level stays put while those edges move, so its depth changes by that edge's shift.", "With r²SCAN+rVV10, VASP also relaxed the states that are stable or nearly so in a larger supercell, of 120 atoms whose images lie 16.6 Å apart, and corrected them likewise. That changed their energies by −0.04 eV at +2 and −0.01 eV at 0. The results include those changes, while the structures and any other state's energy are the first cell's. Counting from the valence-band top, the first cell alone gave (+2/0) unsettled at 0.56 eV.", "The level (+2/0) is where those two charges cross, but the charge +1 may be stable between them, since not every starting structure settled in the search for a distortion that traps its electron. The charge of 0 may not be stable at all, since the state at a charge of +1 may lie lower.", "At a charge of +2, its 3 nearest Sb (at first 2.99 Å away) move about 0.25 Å outwards. At a charge of 0, its 3 nearest Sb (at first 2.99 Å away) move by up to 0.2 Å outwards and 0.2 Å inwards.", "These energies put the crystal 8 meV per atom above its competing phases of other formulas, which is within the functional's error, so it is taken as level with them, which narrows the chemical potentials' range or fixes them.", "No run was made at a negative charge, since the search stops where PBEsol shows no level of the defect's own for more electrons, so such a state isn't ruled out. Not every starting structure settled in the search for a distortion that traps an electron at a charge of +2, so a lower state at a charge of +1 may have been missed.", "The levels on the other sites are only for information, and are from r²SCAN+rVV10's energies in the first supercell, counted from HSE06's valence-band top. On Te1 it costs 0.10 eV more in mid-gap, and has (+2/0) at 0.61 eV. On Te3 it costs 1.11 eV more in mid-gap, and has (+2/0) at 0.46 eV.", "These further numbers aren't settled. With a calculated band mass of 0.54 free-electron masses, a hydrogen-like model would bind the electron at a charge of +1 by roughly 0.014 eV.", "With the Fermi level at the conduction-band bottom, Sb on Te's site and a distant vacancy of Sb together cost 2.1 eV less, so there this vacancy may turn into such a pair."]}, "run_times": {"this_property": ["Our DFT code, r²SCAN single point (20 atoms, 16 k-points): 10 s on 4 vCPUs (AMD EPYC).", "Our DFT code, r²SCAN single point (20 atoms, 108 k-points): 12 s on 16 vCPUs (AMD EPYC).", "Our DFT code, r²SCAN single point with band energies, 2 runs (20 atoms, 49 k-points): 12 s (bands at 19 k-points) and 15 s (bands at 39 k-points) on 16 vCPUs (AMD EPYC).", "Our DFT code, r²SCAN single point with band energies (20 atoms, 36 k-points, bands at 4 k-points): 14 s on 4 vCPUs (AMD EPYC).", "Our DFT code, HSE06 single point with band energies (20 atoms, 25 k-points, bands at 4 k-points): 2.4 min on 32 vCPUs (AMD EPYC).", "Our DFT code, r²SCAN DFPT Γ-point phonons, permittivity and Born charges with their ground state (20 atoms, 49 k-points, 196-point k-mesh for the density and further k-points of its own for the field's response): 9.3 min on 16 vCPUs (AMD EPYC).", "pydefect, finite-size charge corrections, 18 runs: 3 s each on 4 vCPUs (AMD EPYC), summing to 54 s.", "Its runs, timed or not, include those on the perfect crystal, and any on an element, but not those behind its hull of competing phases."]}}